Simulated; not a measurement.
{"material": "amorphous SiO₂/largely crystalline HfO₂ with an oxide layer of U, at 3.6×10¹⁴ cations/cm²", "family": "thinner and thicker dipole layers between amorphous silica and largely crystalline hafnia", "design": {"dopant": "U", "codopant": null, "share": 50, "cations": 4}, "added_cations_1e14_per_cm2": {"U": 3.63}, "method": "Learned potentials made this structure. NEP89 quenched the two films, and PET-MAD relaxed them, and then, with every mass set to 25 u, melted the middle of the stack at 5000 K, held it at 3200 K for 4.5 ps, cooled it to 1400 K in 9 ps and then to 100 K, and relaxed it. r²SCAN at 500 eV (PAW, Γ point, dipole correction) then relaxed it for up to 12 steps, towards 0.12 eV/Å. Atoms tagged 0 stayed where the potentials put them, and those tagged 2 moved as one body. The undoped stacks' and crystalline oxides' values were calculated beforehand in the DFT code, with the same PAW files. A threshold shift is the vacuum step of a blank, which is the same stack with a layer of HfO₂, less this stack's. The blank's layer has as many cations as this one. What HSE06 adds to the blank is taken from a blank with eight. No cell was tested for whether bonds still join the silica to the hafnia.", "check_against_measurements": "At this dose the method failed its check. With La, Al and Y, mean shifts from the blank were 0.165 V off, where predicting no shift gives 0.166, though the three came out in the measured order. From the stack with no layer, which wasn't the check's zero, they were 0.05 V off. The measured values were interpolated or scaled from other doses, and the other elements and quantities are unchecked at this one. No measured shift was compared for U.", "limits": "There is no silicon channel, gate metal or fixed charge, and the layer was put at the interface by hand. The potentials have no explicit long-range electrostatics. PET-MAD's energies favour large dipoles more than r²SCAN's do, so it probably exaggerates differences between layers. The slab's free faces can set its gap. The melt's height is fixed by an assumed volume for each oxide, which the added thickness mostly repeats.", "note": "This is one small glass. Its step scatters from glass to glass by 0.6 to 1.2 V, depending on the layer, so only the mean of many is a prediction. A state's shares are as the DFT code divides it among the atoms, and another division would give other shares.", "zero_of_the_shifts": "The blank only adds HfO₂ to HfO₂, which should shift nothing, yet its vacuum step lies 0.21 ± 0.05 V from that of the stack with no layer, for an unknown cause. So the zero of these shifts is unsure by about that much, and those from the blank were mostly more negative than the measured ones.", "threshold_shift_of_all_cells_V": {"mean": -0.295, "standard_error": 0.068, "cells": 122, "mean_from_the_stack_with_no_layer": -0.094}, "r2SCAN": {"vacuum_step_hafnia_less_silica_eV": -1.536, "slab_gap_eV": 1.592, "highest_filled_state_shares": {"O": 0.95, "Si": 0.0, "Hf": 0.05, "U": 0.0}, "lowest_empty_state_shares": {"O": 0.09, "Si": 0.0, "Hf": 0.0, "U": 0.9}, "threshold_shift_V": -0.358, "largest_force_left_eV_per_angstrom": 0.614, "dopants": {"U": {"effective_coordination_number": 4.42, "oxygen_bond_angstrom": 2.009, "share_of_its_oxygens_on_Si": 0.37, "share_of_its_oxygens_on_Hf": 0.53}}, "Si_O_Si_bridges": 43, "oxygens_on_one_Si": 10, "O_O_bonds": 0}, "structure_from_the_learned_potentials": {"cell_angstrom": [10.5, 10.5, 28.0], "elements": "O O O Si O Si O Si O O O Si Si O Si O Si O O Si O O O Si Si O O O Si Si O Si O Si O Si O Si O Si O O Si O Si O O O O Si O O O O O O O O O O Si O Si O Si O O O O O Si O O O O O Hf O Hf Hf Hf Hf O O O O Hf O O Hf O O Hf O O Hf O O Hf O O O Hf O O O O Hf O Hf Hf O O O Hf O Hf O Hf O Hf O O Hf O O O O O O O O O O Hf Hf O Hf O Hf O O Hf O O O O O O O O O O O U O U O U U", "tags": "0001011001011100000101101101110001101010100110110100101011000011010100011111211122112121222222122211211121212212221112121112222121121121221221121111111111111111", "positions_angstrom": [[5.747, 2.725, 7.475], [1.735, 3.892, 5.506], [0.318, 4.396, 7.653], [6.204, 3.12, 8.973], [6.294, 5.914, 7.335], [3.395, 3.426, 10.436], [3.484, 4.341, 11.789], [0.259, 4.372, 6.026], [9.318, 0.576, 5.245], [6.856, 1.998, 9.926], [5.131, 6.697, 5.239], [10.456, 7.681, 12.897], [0.892, 4.877, 9.103], [5.938, 0.563, 18.617], [8.843, 1.992, 5.905], [10.344, 5.91, 5.622], [7.461, 5.685, 8.437], [9.013, 8.357, 5.885], [1.593, 8.544, 7.609], [7.054, 9.159, 10.545], [6.5, 4.325, 5.284], [5.778, 9.218, 9.537], [0.037, 2.742, 17.163], [5.953, 2.95, 5.886], [1.736, 7.924, 9.091], [6.707, 8.085, 11.689], [3.918, 0.04, 8.472], [8.4, 8.777, 9.707], [9.57, 5.03, 11.633], [4.347, 8.991, 8.82], [9.634, 3.344, 5.415], [9.035, 6.769, 6.087], [1.346, 0.962, 8.277], [3.943, 1.115, 12.292], [4.796, 3.654, 9.628], [6.416, 5.857, 5.706], [0.556, 8.564, 9.924], [2.049, 9.017, 6.126], [9.894, 0.479, 9.895], [10.226, 0.905, 8.308], [6.831, 6.338, 9.789], [4.352, 7.884, 7.578], [3.193, 3.701, 6.235], [1.609, 6.324, 8.994], [6.797, 6.494, 11.432], [0.735, 9.336, 5.269], [1.424, 8.314, 13.234], [2.503, 9.972, 15.172], [9.304, 1.963, 7.474], [9.755, 9.372, 10.406], [8.743, 6.346, 7.659], [9.842, 10.011, 7.581], [3.164, 8.365, 9.751], [4.4, 3.028, 5.322], [6.327, 3.543, 12.176], [3.531, 5.275, 6.716], [4.444, 2.653, 16.941], [2.052, 3.851, 9.642], [7.236, 1.981, 5.57], [2.794, 10.474, 6.234], [9.833, 9.723, 5.981], [7.792, 6.409, 5.131], [2.714, 9.135, 13.712], [10.219, 1.715, 14.715], [3.943, 6.858, 6.342], [9.748, 8.852, 11.977], [7.516, 4.09, 8.754], [8.195, 5.858, 11.871], [2.828, 7.73, 5.528], [3.059, 2.506, 7.357], [2.815, 0.906, 7.586], [7.675, 10.44, 11.372], [5.991, 5.758, 18.511], [2.19, 2.649, 15.762], [9.109, 0.531, 19.238], [3.774, 2.034, 13.671], [0.503, 5.777, 22.438], [5.602, 6.006, 15.763], [3.788, 6.74, 15.425], [10.196, 6.622, 16.004], [2.254, 8.442, 21.334], [7.501, 5.778, 22.438], [3.512, 0.195, 17.552], [5.401, 0.121, 15.63], [7.503, 7.03, 20.855], [5.669, 8.24, 19.15], [9.252, 8.441, 21.336], [5.785, 3.037, 19.166], [7.5, 4.306, 21.05], [5.749, 3.19, 21.34], [0.501, 9.557, 21.051], [9.25, 4.63, 22.866], [7.503, 0.526, 22.444], [7.5, 1.78, 20.863], [1.868, 7.088, 16.071], [0.502, 0.525, 22.445], [5.756, 9.879, 22.866], [2.252, 4.628, 22.868], [0.309, 1.714, 18.843], [2.249, 2.645, 19.017], [7.504, 9.559, 21.047], [0.914, 5.374, 17.83], [3.756, 1.159, 15.552], [7.409, 8.764, 17.252], [5.747, 1.822, 22.817], [5.522, 0.972, 12.136], [2.25, 7.07, 22.806], [2.002, 8.985, 17.197], [5.752, 7.073, 22.808], [4.0, 5.778, 22.436], [5.63, 4.438, 16.964], [3.998, 4.305, 21.048], [9.25, 9.877, 22.869], [9.253, 1.82, 22.817], [9.236, 9.692, 17.751], [3.249, 4.974, 14.606], [7.545, 7.137, 18.591], [2.249, 1.818, 22.819], [5.582, 9.61, 17.299], [5.749, 4.632, 22.862], [4.175, 1.76, 18.736], [5.786, 3.661, 14.882], [0.788, 0.015, 17.916], [2.25, 3.188, 21.343], [0.501, 7.03, 20.853], [4.002, 7.03, 20.853], [2.254, 9.876, 22.864], [7.75, 1.906, 13.902], [9.254, 7.071, 22.81], [0.028, 8.499, 16.803], [2.476, 8.146, 19.002], [0.501, 1.778, 20.861], [8.647, 6.31, 17.201], [4.134, 8.12, 17.018], [9.25, 3.19, 21.342], [4.138, 6.896, 18.75], [3.999, 1.779, 20.861], [5.754, 8.442, 21.334], [9.084, 8.316, 19.224], [4.004, 0.525, 22.444], [4.006, 9.558, 21.05], [9.201, 3.036, 19.287], [7.603, 1.923, 18.69], [0.502, 4.305, 21.051], [3.153, 10.236, 12.598], [3.895, 8.081, 14.017], [10.113, 4.931, 10.083], [10.427, 4.629, 15.464], [9.216, 3.5, 12.071], [3.668, 5.317, 17.476], [5.594, 5.93, 12.355], [0.133, 6.153, 12.271], [7.552, 3.374, 16.938], [8.363, 0.943, 16.898], [7.457, 1.912, 11.935], [9.683, 7.437, 14.304], [4.778, 4.247, 13.356], [3.29, 1.892, 11.005], [8.984, 2.641, 15.606], [1.674, 4.139, 16.745]]}, "structure_after_r2SCAN": {"cell_angstrom": [10.5, 10.5, 28.0], "elements": "O O O Si O Si O Si O O O Si Si O Si O Si O O Si O O O Si Si O O O Si Si O Si O Si O Si O Si O Si O O Si O Si O O O O Si O O O O O O O O O O Si O Si O Si O O O O O Si O O O O O Hf O Hf Hf Hf Hf O O O O Hf O O Hf O O Hf O O Hf O O Hf O O O Hf O O O O Hf O Hf Hf O O O Hf O Hf O Hf O Hf O O Hf O O O O O O O O O O Hf Hf O Hf O Hf O O Hf O O O O O O O O O O O U O U O U U", "tags": "0001011001011100000101101101110001101010100110110100101011000011010100011111211122112121222222122211211121212212221112121112222121121121221221121111111111111111", "positions_angstrom": [[5.747, 2.725, 7.475], [1.735, 3.892, 5.506], [0.318, 4.396, 7.653], [6.14, 3.228, 8.931], [6.294, 5.914, 7.335], [3.428, 3.678, 10.28], [3.418, 4.524, 11.668], [0.259, 4.372, 6.026], [9.318, 0.576, 5.245], [6.623, 2.002, 9.865], [5.131, 6.697, 5.239], [10.475, 8.013, 12.883], [0.798, 4.915, 9.136], [6.192, 1.177, 18.212], [8.843, 1.992, 5.905], [10.344, 5.91, 5.622], [7.461, 5.685, 8.437], [9.013, 8.357, 5.885], [1.593, 8.544, 7.609], [7.063, 9.13, 10.446], [6.5, 4.325, 5.284], [5.775, 9.162, 9.486], [0.175, 3.23, 16.706], [5.953, 2.95, 5.886], [1.688, 7.989, 9.115], [6.823, 8.128, 11.674], [3.918, 0.04, 8.472], [8.453, 8.813, 9.663], [9.744, 5.242, 11.885], [4.321, 8.982, 8.801], [9.634, 3.344, 5.415], [9.035, 6.769, 6.087], [1.346, 0.962, 8.277], [3.83, 1.313, 11.997], [4.832, 3.992, 9.51], [6.416, 5.857, 5.706], [0.618, 8.794, 9.96], [2.049, 9.017, 6.126], [9.827, 0.602, 9.884], [10.226, 0.905, 8.308], [6.908, 6.409, 9.757], [4.352, 7.884, 7.578], [3.193, 3.701, 6.235], [1.342, 6.427, 9.066], [6.904, 6.553, 11.373], [0.735, 9.336, 5.269], [1.414, 8.674, 13.206], [2.739, 10.433, 14.863], [9.304, 1.963, 7.474], [9.756, 9.506, 10.388], [8.743, 6.346, 7.659], [9.842, 10.011, 7.581], [3.158, 8.328, 9.739], [4.4, 3.028, 5.322], [6.23, 3.551, 12.111], [3.531, 5.275, 6.716], [4.403, 3.299, 16.735], [2.092, 4.008, 9.475], [7.236, 1.981, 5.57], [2.794, 10.474, 6.234], [9.833, 9.723, 5.981], [7.792, 6.409, 5.131], [2.744, 9.515, 13.472], [10.388, 1.923, 14.411], [3.943, 6.858, 6.342], [9.702, 9.135, 11.974], [7.516, 4.09, 8.754], [8.241, 5.862, 11.869], [2.828, 7.73, 5.528], [3.059, 2.506, 7.357], [2.815, 0.906, 7.586], [7.58, 10.473, 11.234], [6.235, 6.393, 17.956], [2.312, 2.957, 15.375], [9.299, 1.158, 18.81], [3.698, 2.316, 13.281], [0.714, 6.422, 22.057], [5.651, 5.958, 14.959], [3.957, 7.185, 15.123], [10.507, 7.074, 15.942], [2.465, 9.086, 20.952], [7.713, 6.423, 22.057], [3.784, 0.71, 17.209], [5.638, 0.596, 15.264], [7.715, 7.675, 20.474], [5.892, 8.845, 18.798], [9.464, 9.086, 20.955], [5.999, 3.661, 18.734], [7.712, 4.951, 20.669], [5.961, 3.835, 20.959], [0.713, 10.201, 20.67], [9.462, 5.275, 22.484], [7.715, 1.17, 22.063], [7.712, 2.424, 20.482], [2.138, 7.69, 15.817], [0.714, 1.169, 22.064], [5.968, 10.523, 22.485], [2.464, 5.273, 22.487], [0.505, 2.311, 18.465], [2.43, 3.192, 18.636], [7.716, 10.204, 20.666], [1.257, 5.821, 17.44], [4.055, 1.722, 15.236], [7.67, 9.278, 16.87], [5.958, 2.467, 22.436], [5.387, 0.913, 12.015], [2.462, 7.715, 22.425], [2.222, 9.596, 16.817], [5.963, 7.718, 22.427], [4.212, 6.422, 22.055], [5.819, 4.867, 16.668], [4.21, 4.949, 20.667], [9.462, 10.521, 22.488], [9.465, 2.465, 22.436], [9.464, 10.292, 17.341], [3.187, 5.392, 14.396], [7.802, 7.732, 18.29], [2.461, 2.463, 22.438], [5.861, 10.154, 16.945], [5.961, 5.277, 22.481], [4.387, 2.269, 18.421], [5.529, 3.422, 14.67], [1.009, 0.6, 17.561], [2.461, 3.832, 20.962], [0.713, 7.674, 20.472], [4.214, 7.675, 20.472], [2.466, 10.52, 22.482], [7.792, 1.841, 13.626], [9.466, 7.716, 22.429], [0.257, 9.063, 16.457], [2.76, 8.762, 18.597], [0.713, 2.422, 20.48], [8.978, 6.738, 17.112], [4.526, 8.586, 16.586], [9.462, 3.834, 20.961], [4.37, 7.49, 18.367], [4.21, 2.424, 20.48], [5.966, 9.086, 20.953], [9.315, 8.975, 18.856], [4.216, 1.17, 22.063], [4.218, 10.202, 20.669], [9.409, 3.67, 18.885], [7.844, 2.558, 18.255], [0.714, 4.949, 20.67], [2.921, 10.513, 12.211], [3.959, 8.463, 13.648], [10.191, 4.787, 10.34], [10.852, 5.176, 15.136], [9.55, 4.008, 12.9], [3.939, 5.931, 17.062], [5.581, 6.011, 12.13], [0.201, 6.534, 12.192], [7.725, 3.92, 16.393], [8.568, 1.535, 16.462], [7.242, 1.846, 11.814], [9.716, 7.727, 14.264], [4.733, 4.521, 13.265], [3.403, 2.096, 10.651], [9.231, 3.112, 15.05], [1.96, 4.516, 16.34]]}, "run_times": ["melt and quench of 2 cells with the learned potential PET-MAD, 64 runs (160 atoms): 1,976 to 4,891 s each on 4 vCPUs (AMD EPYC, Intel Xeon).", "r²SCAN relaxation, 128 runs (160 atoms): 357 to 4,882 s each on 16 vCPUs (AMD EPYC, Intel Xeon).", "HSE06 single point, 4 runs (160 atoms): 571 to 777 s each on 16 vCPUs (AMD EPYC)."]}